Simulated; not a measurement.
{"formula": "Dy3GaO6", "space_group": "Cmc2_1", "property": "elastic stiffness", "method": {"name": "r²SCAN, from the stresses under strains of about 1% with the atoms relaxed, at 0 K", "program": "our DFT code", "known_error": "In our tests of r²SCAN on semiconductors and insulators without moments, the bulk modulus was typically 6% from the measured one (167 crystals), and the shear modulus 4%, mostly too high (57)."}, "notes": ["The constants are the independent ones, in Voigt's notation, with x along a and y in the plane of a and b.", "The first three moduli are a polycrystal's, as Hill's means of Reuss's and Voigt's bounds, and they give the sound speeds and the Debye temperature. The hydrostatic bulk modulus is a single crystal's, in the limit of zero pressure. The minimum conductivity is Cahill's estimate of what vibrations alone would carry in the same solid fully disordered, at high temperature, and isn't the crystal's.", "An elastically stable crystal can still have unstable vibrations.", "With 4f held in the core, any softening from those electrons' order or their response to a strain is left out. In our tests on 19 such crystals of trivalent lanthanides, eight of them elements, the bulk modulus was typically 4% from the measured one.", "The remaining notes are on the crystal's structure and ground state.", "Dy is calculated as trivalent, with its 4f electrons held in the core, so their moment and levels are left out. Its PAW file is pslibrary's, regenerated with an added f projector that was set by agreement with VASP.", "The gap in r²SCAN is usually too narrow, but the 4f levels that are left out, above all Pr's and Tb's, can really lie inside a wide gap, and make the real one narrower still."], "structure": {"cell": {"a": 8.828, "b": 11.065, "c": 5.399}, "sites": [["Dy", "4a", 0, 0.1023, 0], ["Dy", "8b", 0.1929, 0.3948, 0.0479], ["Ga", "4a", 0, 0.3069, 0.5787], ["O", "4a", 0, 0.284, 0.2423], ["O", "4a", 0, 0.4611, 0.7208], ["O", "8b", 0.1603, 0.0163, 0.2748], ["O", "8b", 0.158, 0.2365, 0.7567]], "relaxed_in": "r²SCAN", "starting_structure": "a measured one from the Crystallography Open Database"}, "values": {"bulk_modulus_GPa": 157, "shear_modulus_GPa": 70.0, "young_modulus_GPa": 183, "poisson_ratio": 0.31, "elastically_stable": true, "elastic_constants_GPa": {"C11": 275, "C12": 86.4, "C13": 98.1, "C22": 261, "C23": 96.4, "C33": 321, "C44": 62.5, "C55": 54.7, "C66": 53.4}, "density_g_per_cm3": 8.23, "hydrostatic_bulk_modulus_GPa": 156, "bulk_modulus_bounds_GPa": [156, 158], "shear_modulus_bounds_GPa": [67.6, 72.5], "universal_anisotropy_index": 0.38, "bulk_over_shear_modulus": 2.24, "young_moduli_along_x_y_z_GPa": [231, 219, 267], "linear_compressibilities_along_x_y_z_per_TPa": [2.26, 2.46, 1.69], "longitudinal_sound_speed_km_per_s": 5.52, "transverse_sound_speed_km_per_s": 2.92, "mean_sound_speed_km_per_s": 3.26, "debye_temperature_K": 411, "minimum_lattice_thermal_conductivity_W_per_m_K": 1.1}, "ground_state": {"method": "r²SCAN", "program": "our DFT code", "energy_above_hull_meV_per_atom": 0, "magnetic_order_without_4f_moments": "none"}, "run_times": {"this_property": ["Our DFT code, r²SCAN relaxation in a fixed cell for the elastic constants, 7 runs (20 atoms, 80 k-points): from 19 s (1 step) to 87 s (5 steps) on 4 vCPUs, summing to 6.4 min."]}}